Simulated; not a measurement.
{"series": "Knocking H, kicked with any ligands of its own, off Si(111), with one H on each top Si atom, along the normal, after a modification (1 in the cell, or 0.9 per nm²)", "what_changes": "the modifier, and with it the site", "about": "These values are gathered from the members' own records, and the series may have further members that aren't given here. A pair of members is compared in the methods that have both. The methods disagree on it if two put it in opposite orders, each by more than any stated margin, and it's otherwise too close to tell if one is within that margin. Signs are counted likewise. A percentage is null where the mean size is within the margin. Agreement between methods doesn't show that they're right.", "quantities": [{"quantity": "the least kick that takes it off, in eV", "methods_and_checks": ["Molecular dynamics in r²SCAN in VASP, on few k-points, with each threshold found to within 3%. Where surfaces are compared, each has one site, chosen for its few bonds to the host, and beside a foreign atom if any is. It needn't be the easiest site. A group's atoms all get the same velocity, and the threshold for a recoil of just one of them could be quite different. A sample was searched again in other functionals. Three thresholds in r²SCAN were checked against electron-beam damage. A threshold's largest part is the energy to free an atom, which was checked by 24 elements' cohesive energies, without zero-point or spin–orbit terms. In r²SCAN those are a mean of 0.36 eV (6%) off, and the differences between elements 0.51 eV (25%), of which 94% have the right sign. The three thresholds meet the marks that were set beforehand, but those differences miss theirs, of 20%, so a comparison between elemental solids is rough."], "members": [{"member": "added HCl: H from atom 73, with 1 bond to Si", "r²SCAN": 3.5}, {"member": "added HF: H from atom 66, with 1 bond to Si", "r²SCAN": 3.55}]}, {"quantity": "the frozen removal energy, in eV", "methods_and_checks": ["In VASP, on few k-points. The energy to take the kicked atoms far away with every atom frozen, theirs and the slab's, as single points on the r²SCAN structure. The slab and the free atoms are each neutral, and each the lowest that a few starting spins led to. The other methods start from r²SCAN's electronic states, and only rVV10 has long-range dispersion. Nothing relaxes, so it's more than a desorption energy. It can't be measured."], "members": [{"member": "added HCl: H from atom 73, with 1 bond to Si", "r²SCAN": 3.46, "r²SCAN+rVV10": 3.47, "PBEsol": 3.47, "RPBE": 3.31, "HSE06": 3.45}, {"member": "added HF: H from atom 66, with 1 bond to Si", "r²SCAN": 3.46, "r²SCAN+rVV10": 3.48, "PBEsol": 3.48, "RPBE": 3.31, "HSE06": 3.45}], "agreement": {"margin": 0.1, "all methods": {"on_each_member's_sign": {"agree": 2, "disagree": 0}, "on_each_pair's_order": {"agree": 0, "disagree": 0, "too_close_to_tell": 1}}, "r²SCAN+rVV10 against r²SCAN": {"on_each_member's_sign": {"agree": 2, "disagree": 0}, "on_each_pair's_order": {"agree": 0, "disagree": 0, "too_close_to_tell": 1}, "mean_difference": 0.015, "mean_absolute_difference_as_percent_of_the_mean_size": 0.4, "mean_absolute_difference_in_changes_between_members_as_percent_of_their_mean_size": null}, "PBEsol against r²SCAN": {"on_each_member's_sign": {"agree": 2, "disagree": 0}, "on_each_pair's_order": {"agree": 0, "disagree": 0, "too_close_to_tell": 1}, "mean_difference": 0.015, "mean_absolute_difference_as_percent_of_the_mean_size": 0.4, "mean_absolute_difference_in_changes_between_members_as_percent_of_their_mean_size": null}, "RPBE against r²SCAN": {"on_each_member's_sign": {"agree": 2, "disagree": 0}, "on_each_pair's_order": {"agree": 0, "disagree": 0, "too_close_to_tell": 1}, "mean_difference": -0.15, "mean_absolute_difference_as_percent_of_the_mean_size": 4.3, "mean_absolute_difference_in_changes_between_members_as_percent_of_their_mean_size": null}, "HSE06 against r²SCAN": {"on_each_member's_sign": {"agree": 2, "disagree": 0}, "on_each_pair's_order": {"agree": 0, "disagree": 0, "too_close_to_tell": 1}, "mean_difference": -0.01, "mean_absolute_difference_as_percent_of_the_mean_size": 0.3, "mean_absolute_difference_in_changes_between_members_as_percent_of_their_mean_size": null}}}]}